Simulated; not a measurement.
{"formula": "Na2ReF7", "space_group": "C2/c", "property": "refractive index and optical absorption", "method": {"name": "r²SCAN by independent particles, moved to HSE06's gap, without excitons, local fields, phonons or spin–orbit coupling", "program": "dft", "known_error": "We have no test on magnets, and in our tests on 54 other crystals with direct gaps over 1.2 eV, it missed the refractive index measured below the gap by 3% on average."}, "notes": ["In a magnet one shift for all transitions is crude, and those within an ion's own shell, which colour many such crystals, are missing. If p, d or f levels of Re form a band edge, spin–orbit coupling mixes them, which can brighten a weak or forbidden transition, though not one that parity forbids.", "Spin–orbit coupling, which is left out, may change the gap and this spectrum.", "The onsets share the error of HSE06's gap. In our one test on a magnet of a 4d or 5d metal HSE06's gap was about 2 eV wider than the measured one, and in 44 magnetic insulators of 3d metals it missed by 0.7 eV on average.", "Coordinates of k are in the reciprocal axes of the conventional cell.", "The remaining notes are on the crystal's structure and ground state.", "With spin–orbit coupling a gap in r²SCAN is usually too narrow, so it needn't be nearer the real one than the gap without.", "The magnetic orders were compared without spin–orbit coupling, which is strong on Re, and can change which is lowest.", "r²SCAN can choose the wrong magnetic order, or give one to a crystal that really has none."], "caution": "The crystal's structure or ground state is in some doubt; see the notes after the results.", "values": {"refractive_index_at_long_wavelengths": 1.53, "electronic_permittivity": 2.34, "refractive_index_at_589_nm": 1.54, "refractive_index_at_589_nm_by_polarisation": {"at 13° from c": 1.53, "along b": 1.55, "at 51° from a": 1.55}, "birefringence_at_long_wavelengths": 0.022, "birefringence_at_589_nm": 0.022, "abbe_number": 48, "onset_of_direct_absorption_at_1_per_μm_eV": 3.73, "onset_above_band_gap_eV": 0.05, "onset_of_direct_absorption_at_10_per_μm_eV": 7.14, "direct_absorption_at_589_nm_per_μm": 0, "efficiency_of_an_ideal_solar_cell_0.5_μm_thick_by_direct_absorption_percent": 0.3}, "structure": {"cell": {"a": 12.469, "b": 6.135, "c": 8.615, "beta": 128.01}, "sites": [["Na", "8f", 0.1927, 0.0806, 0.2887], ["Re", "4e", 0, 0.6261, 0.25], ["F", "4e", 0, 0.9428, 0.25], ["F", "8f", 0.0872, 0.3272, 0.027], ["F", "8f", 0.1192, 0.3723, 0.3766], ["F", "8f", 0.1627, 0.2995, 0.7774]], "relaxed_in": "r²SCAN", "starting_structure": "a calculated one from the Alexandria database"}, "ground_state": {"method": "r²SCAN", "program": "dft", "energy_above_hull_meV_per_atom": 2, "magnetic_order": "antiferromagnetic"}, "notes_on_the_results": {"notes": ["Every transition is moved up by 1.46 eV, which makes the least direct gap 3.73 eV, as in HSE06. The band gap in HSE06 is 3.68 eV, and without phonons nothing is absorbed between the two.", "The transition across r²SCAN's least direct gap, at the zone-boundary point k = (0, 0, 0.5), is weak: its Kane energy 2|p|²/m is 0.01 eV, as a mean over polarisations. That is summed over the 2 transitions within about 0.03 eV of the lowest. No transition at that point up to 3.0 eV higher has a mean Kane energy of 1 eV.", "Up to 11 eV, the mean ε₂, smoothed by 0.1 eV, has peaks of 1.9 at 8.0 eV, 2.5 at 9.7 eV and 3.8 at 10.6 eV.", "The remaining notes are on the crystal's structure and ground state.", "Without a U, the gap in r²SCAN of a compound with moments on an open d shell can be several times too narrow."]}, "run_times": {"this_property": ["HSE06 single point with band energies (20 atoms, 36 k-points, bands at 5 k-points, spin-polarised): 57 s on 16 vCPUs (AMD EPYC).", "r²SCAN single point with independent-particle optics (20 atoms, 144 k-points, 72-point k-mesh for the optics, 150 bands, k·p interpolation between the k-points, spin-polarised): 45 s on 16 vCPUs (AMD EPYC).", "r²SCAN single point with independent-particle optics (20 atoms, 144 k-points, 1 k-point for the optics, 39 empty bands, spin-polarised): 47 s on 16 vCPUs (AMD EPYC).", "Together these used 40 vCPU-minutes."]}}